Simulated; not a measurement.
{"formula": "InCrF6", "space_group": "C2/m", "property": "magnetic ordering temperature, exchange couplings and magnons", "method": {"name": "r²SCAN+U+rVV10 (U = 1 eV on Cr) fit to collinear orders' energies, with a classical Monte Carlo", "program": "The DFT code and UppASD 6.0.2", "known_error": "On oxides and fluorides with a U it was mostly too low, and came within a quarter of the measured ordering temperature for 7 of 9 in our first test but only 1 of 11 in a second, where it gave 0.1 to 2 times the measured one, and it was far too high for a ferromagnetic iodide."}, "notes": ["These values belong to the calculated collinear order, which may well not be the real one, and another order would have others.", "The couplings are from the energies of collinear orders, with the relaxed crystal held. 20 runs were made, in cells of up to 32 atoms. The k-meshes have 30 to 60 points.", "The Curie–Weiss temperature is much rougher than an ordering temperature, and can have the wrong sign where couplings compete.", "A coupling's neighbours are the number of such pairs that an atom of its first site has, on average.", "With the same couplings, quantum spins S would have mean-field and Curie–Weiss temperatures (S + 1)/S times as large as these classical ones.", "With a U the couplings and magnons may still be too strong. Classical spins order too low, which can hide that in the temperature.", "The remaining notes are on the crystal's structure and ground state.", "In our tests on five chlorides and bromides, the gap in r²SCAN with a U was up to 1.5 eV too narrow. We have tested no fluoride, whose gap may be several eV too narrow.", "r²SCAN+U+rVV10 can choose the wrong magnetic order, or give one to a crystal that really has none."], "caution": "The crystal's structure or ground state is in some doubt; see the notes after the results.", "structure": {"cell": {"a": 5.073, "b": 8.087, "c": 5.015, "beta": 102.94}, "sites": [["In", "2a", 0, 0, 0], ["Cr", "2d", 0, 0.5, 0.5], ["F", "4i", 0.2416, 0, 0.7208], ["F", "8j", 0.2192, 0.345, 0.7449]], "relaxed_in": "r²SCAN+U+rVV10 (U = 1 eV on Cr)", "starting_structure": "a calculated one from the Alexandria database"}, "values": {"curie_temperature_K": 2.6, "mean_field_temperature_K": 4.6, "curie_weiss_temperature_K": 4.6, "model_keeps_the_order": true, "magnon_bandwidth_meV": 1.9, "spin_wave_stiffness_meV_Å2": 1.8, "exchange_stiffness_pJ_per_m": 0.02, "mean_spins_with_what_they_induce_μB": {"Cr": 3.0}, "chief_couplings": [{"pair": "Cr–Cr", "distance_Å": 4.77, "neighbours": 4, "J_meV": 0.0}, {"pair": "Cr–Cr", "distance_Å": 5.01, "neighbours": 2, "J_meV": 0.34}, {"pair": "Cr–Cr", "distance_Å": 5.07, "neighbours": 2, "J_meV": 0.35}, {"pair": "Cr–Cr", "distance_Å": 6.28, "neighbours": 2, "J_meV": -0.12}, {"pair": "Cr–Cr", "distance_Å": 6.5, "neighbours": 4, "J_meV": 0.02}, {"pair": "Cr–Cr", "distance_Å": 7.89, "neighbours": 2, "J_meV": -0.01}]}, "ground_state": {"method": "r²SCAN+U+rVV10", "program": "dft", "energy_above_hull_meV_per_atom": 66, "magnetic_order": "ferromagnetic", "kind_of_order_is_decided_in_this_method": false}, "notes_on_the_results": {"notes": ["They are fitted to E = −Σ J e·e over pairs of unit vectors, so a positive J favours parallel spins. There are 7 couplings, out to 7.9 Å, which take in those of longer bonds. Of the couplings, 1 is too small to tell from none, and taken as none. The fit misses the energies by 0.00 meV per spin, where those energies span 1.4 meV per spin.", "All of one atom's couplings add up to: Cr +1.19 meV.", "In the model this order is stable against every small turn, so no spiral, canting or other order lies lower.", "The magnons are from linear spin-wave theory without anisotropy. Their stiffness is the geometric mean of three principal values that run from 0.46 to 6.9 meV Å².", "The remaining notes are on the crystal's structure and ground state.", "Another structure of this formula, one from Alexandria in space group R-3, lies 65 meV per atom below the crystal.", "The magnetic order is undecided, since the lowest states are too close to rank with confidence."]}, "run_times": {"this_property": ["r²SCAN+U+rVV10 single point, 6 runs (16 atoms, spin-polarised): from 17 s (48 k-points) to 21 s (50 k-points) on 4 vCPUs, summing to 1.9 min.", "r²SCAN+U+rVV10 single point, 14 runs (spin-polarised): from 7 s to 19 s (both of those: 32 atoms, 30 k-points) on 16 vCPUs, summing to 3.1 min.", "UppASD, classical Heisenberg Monte Carlo temperature scan with the model's ground state and spin waves (1 spin and 8 couplings per cell, supercells of some thousands of spins): 17 s on 16 vCPUs (AMD EPYC).", "Together these used 62 vCPU-minutes."]}}